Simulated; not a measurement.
{"formula": "CaPtO3", "space_group": "Cmcm", "property": "shifts of the vibrations at Γ with pressure", "method": {"name": "harmonic modes at Γ, from force constants by perturbation theory in r²SCAN, in cells with 2% less and more volume, with the shape and atoms relaxed", "program": "The DFT code, with our own scripts for the modes and their slopes", "known_error": "In our tests on 14 insulators without moments, half of 62 measured slopes, all under 10 cm⁻¹ per GPa, were met within 0.4, and nine in ten within 1.1."}, "notes": ["A Grüneisen parameter is −d ln ν/d ln V, and a slope is that times the frequency over the bulk modulus, both at zero pressure and 0 K.", "In our tests, two codes' Grüneisen parameters differed by up to 0.15 for lines above 170 cm⁻¹, and mostly by up to 0.4 for those from 90 to 150, and none under 90 was compared. For a line near 90 cm⁻¹ that pressure softens fast, they were −5.9 and −4.4.", "Polar modes are taken at their transverse frequencies.", "The values leave out spin–orbit coupling.", "The remaining notes are on the crystal's structure and ground state.", "The measured crystal that matches it was made under high pressure, and may be only metastable at normal pressure.", "In our tests on compounds of Rh, Ir, Pd, Pt or Au with oxygen or a halogen, the gap in r²SCAN was typically 30 to 50% narrower than HSE06's, which may itself be too wide."], "values": {"highest_mode_slope_cm-1_per_GPa": 6.1, "highest_mode_gruneisen_parameter": 1.52, "least_gruneisen_parameter_of_modes_from_50_cm-1": 0.73, "modes": [{"frequency_cm-1": 107, "symmetry": "Au", "allowed_in": "neither Raman nor infrared", "gruneisen_parameter": 1.0, "slope_cm-1_per_GPa": 0.6, "kinetic_energy_and_motion": "Pt 87%"}, {"frequency_cm-1": 119, "symmetry": "B1u", "allowed_in": "infrared", "gruneisen_parameter": 1.1, "slope_cm-1_per_GPa": 0.7, "kinetic_energy_and_motion": "Pt 83%, O 17%"}, {"frequency_cm-1": 143, "symmetry": "B1g", "allowed_in": "Raman", "gruneisen_parameter": 1.9, "slope_cm-1_per_GPa": 1.6, "kinetic_energy_and_motion": "Ca 79%, O 21%"}, {"frequency_cm-1": 172, "symmetry": "B3u", "allowed_in": "infrared", "gruneisen_parameter": 2.23, "slope_cm-1_per_GPa": 2.3, "kinetic_energy_and_motion": "Ca 74%, Pt 18%"}, {"frequency_cm-1": 187, "symmetry": "B1u", "allowed_in": "infrared", "gruneisen_parameter": 2.68, "slope_cm-1_per_GPa": 3.0, "kinetic_energy_and_motion": "Ca 83%, Pt 16%"}, {"frequency_cm-1": 188, "symmetry": "B2u", "allowed_in": "infrared", "gruneisen_parameter": 1.76, "slope_cm-1_per_GPa": 2.0, "kinetic_energy_and_motion": "Pt 87%"}, {"frequency_cm-1": 223, "symmetry": "Ag", "allowed_in": "Raman", "gruneisen_parameter": 2.13, "slope_cm-1_per_GPa": 2.8, "kinetic_energy_and_motion": "Ca 93%"}, {"frequency_cm-1": 267, "symmetry": "B3g", "allowed_in": "Raman", "gruneisen_parameter": 1.25, "slope_cm-1_per_GPa": 2.0, "kinetic_energy_and_motion": "Ca 51%, O 49%"}, {"frequency_cm-1": 268, "symmetry": "B2u", "allowed_in": "infrared", "gruneisen_parameter": 1.86, "slope_cm-1_per_GPa": 3.0, "kinetic_energy_and_motion": "Ca 79%, Pt 16%"}, {"frequency_cm-1": 285, "symmetry": "B3g", "allowed_in": "Raman", "gruneisen_parameter": 1.27, "slope_cm-1_per_GPa": 2.1, "kinetic_energy_and_motion": "O 51%, Ca 49%"}, {"frequency_cm-1": 331, "symmetry": "B1g", "allowed_in": "Raman", "gruneisen_parameter": 0.94, "slope_cm-1_per_GPa": 1.9, "kinetic_energy_and_motion": "O 80%, Ca 20%"}, {"frequency_cm-1": 336, "symmetry": "Ag", "allowed_in": "Raman", "gruneisen_parameter": 0.99, "slope_cm-1_per_GPa": 2.0, "kinetic_energy_and_motion": "O 99%"}, {"frequency_cm-1": 371, "symmetry": "B3u", "allowed_in": "infrared", "gruneisen_parameter": 0.84, "slope_cm-1_per_GPa": 1.9, "kinetic_energy_and_motion": "O 88%"}, {"frequency_cm-1": 389, "symmetry": "B1u", "allowed_in": "infrared", "gruneisen_parameter": 0.83, "slope_cm-1_per_GPa": 1.9, "kinetic_energy_and_motion": "O 87%"}, {"frequency_cm-1": 428, "symmetry": "B2u", "allowed_in": "infrared", "gruneisen_parameter": 0.73, "slope_cm-1_per_GPa": 1.9, "kinetic_energy_and_motion": "O 91%"}, {"frequency_cm-1": 498, "symmetry": "Au", "allowed_in": "neither Raman nor infrared", "gruneisen_parameter": 1.68, "slope_cm-1_per_GPa": 5.0, "kinetic_energy_and_motion": "O 87%; stretches Pt–O"}, {"frequency_cm-1": 502, "symmetry": "B3u", "allowed_in": "infrared", "gruneisen_parameter": 1.67, "slope_cm-1_per_GPa": 5.0, "kinetic_energy_and_motion": "O 88%; stretches Pt–O"}, {"frequency_cm-1": 504, "symmetry": "Ag", "allowed_in": "Raman", "gruneisen_parameter": 1.18, "slope_cm-1_per_GPa": 3.5, "kinetic_energy_and_motion": "O 94%"}, {"frequency_cm-1": 508, "symmetry": "B1u", "allowed_in": "infrared", "gruneisen_parameter": 1.04, "slope_cm-1_per_GPa": 3.1, "kinetic_energy_and_motion": "O 85%; stretches Pt–O"}, {"frequency_cm-1": 536, "symmetry": "B2u", "allowed_in": "infrared", "gruneisen_parameter": 1.03, "slope_cm-1_per_GPa": 3.3, "kinetic_energy_and_motion": "O 87%; stretches Pt–O"}, {"frequency_cm-1": 548, "symmetry": "B2g", "allowed_in": "Raman", "gruneisen_parameter": 1.45, "slope_cm-1_per_GPa": 4.7, "kinetic_energy_and_motion": "O 100%; stretches Pt–O"}, {"frequency_cm-1": 550, "symmetry": "B1g", "allowed_in": "Raman", "gruneisen_parameter": 1.44, "slope_cm-1_per_GPa": 4.7, "kinetic_energy_and_motion": "O 100%; stretches Pt–O"}, {"frequency_cm-1": 559, "symmetry": "B3g", "allowed_in": "Raman", "gruneisen_parameter": 1.09, "slope_cm-1_per_GPa": 3.6, "kinetic_energy_and_motion": "O 99%; stretches Pt–O"}, {"frequency_cm-1": 573, "symmetry": "Ag", "allowed_in": "Raman", "gruneisen_parameter": 0.99, "slope_cm-1_per_GPa": 3.4, "kinetic_energy_and_motion": "O 100%; stretches Pt–O"}, {"frequency_cm-1": 599, "symmetry": "B2u", "allowed_in": "infrared", "gruneisen_parameter": 1.02, "slope_cm-1_per_GPa": 3.6, "kinetic_energy_and_motion": "O 92%"}, {"frequency_cm-1": 623, "symmetry": "B1u", "allowed_in": "infrared", "gruneisen_parameter": 1.68, "slope_cm-1_per_GPa": 6.2, "kinetic_energy_and_motion": "O 93%; stretches Pt–O"}, {"frequency_cm-1": 671, "symmetry": "B3g", "allowed_in": "Raman", "gruneisen_parameter": 1.52, "slope_cm-1_per_GPa": 6.1, "kinetic_energy_and_motion": "O 100%; stretches Pt–O"}], "bulk_modulus_GPa": 168, "percent_change_of_axes_for_1_percent_of_volume": {"a": 0.28, "b": 0.45, "c": 0.27}}, "structure": {"cell": {"a": 3.142, "b": 9.892, "c": 7.35}, "sites": [["Ca", "4c", 0, 0.2496, 0.25], ["Pt", "4a", 0, 0, 0], ["O", "4c", 0, 0.9168, 0.25], ["O", "8f", 0, 0.372, 0.5473]], "relaxed_in": "r²SCAN", "starting_structure": "a measured one from the Crystallography Open Database"}, "ground_state": {"method": "r²SCAN", "program": "dft", "energy_above_hull_meV_per_atom": 0, "magnetic_order": "none"}, "notes_on_the_results": {"notes": ["A separate calculation of its harmonic spectrum, by frozen waves, found no imaginary mode at its own wavevectors."]}, "run_times": {"this_property": ["r²SCAN relaxation in a fixed cell, 4 runs (10 atoms, 400 k-points): from 4 s (1 step) to 22 s (3 steps) on 16 vCPUs, summing to 48 s.", "r²SCAN relaxation in a fixed cell, 2 runs (10 atoms, 400 k-points): 8 s (2 steps) and 9 s (3 steps) on 16 vCPUs (AMD EPYC).", "r²SCAN DFPT Γ-point phonons with their ground state, 3 runs (10 atoms, 144 k-points): 20 to 23 s each on 16 vCPUs (AMD EPYC), summing to 65 s.", "Together these used 35 vCPU-minutes."]}}